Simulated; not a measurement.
{"formula": "Ba3AgUS6", "space_group": "R-3c", "property": "Bader charges", "method": {"name": "r²SCAN+rVV10, with Bader's analysis of the density", "program": "our DFT code", "known_error": "In our tests on over 100 crystals, our DFT code's and VASP's mean charges of an element differed by 0.01 e in the median, and by about 0.3 e at most, in perchlorates, where our DFT code's match a calculation with all the electrons."}, "notes": ["A Bader charge is not an oxidation state: in a salt it's usually smaller, and in an alloy it also counts how the atoms share the space.", "Our own script averages the atoms' charges, and gives any maximum of the density on a bond between two like atoms of a non-metal or metalloid to those atoms.", "The values leave out spin–orbit coupling.", "The remaining notes are on the crystal's structure and ground state.", "A partly filled 5f shell has several states in r²SCAN, and a calculation can end in one that is up to 0.1 eV per atom above the lowest, with another gap and another ranking of the magnetic orders.", "The ground state's moments on uranium are the spins alone, without the orbital moments that spin–orbit coupling brings. The real moments on uranium, and their order, may be quite different, or they may vanish.", "r²SCAN puts the filled 5f levels of uranium too high and the empty ones too low, so the real gap may be much wider than r²SCAN's.", "With spin–orbit coupling a gap in r²SCAN+rVV10 is usually too narrow, so it needn't be nearer the real one than the gap without.", "r²SCAN+rVV10 can choose the wrong magnetic order, or give one to a crystal that really has none."], "caution": "The crystal's structure or ground state is in some doubt; see the notes after the results.", "structure": {"cell": {"a": 12.209, "c": 13.889}, "sites": [["Ag", "6a", 0, 0, 0.25], ["Ba", "18e", 0.374, 0, 0.25], ["U", "6b", 0, 0, 0], ["S", "36f", 0.0263, 0.1848, 0.3895]], "relaxed_in": "r²SCAN+rVV10", "starting_structure": "a calculated one from the Materials Project"}, "values": {"mean_charges_e": {"Ag": 0.46, "Ba": 1.49, "U": 2.12, "S": -1.18}, "mean_basin_volumes_Å3": {"Ag": 22.0, "Ba": 26.7, "U": 17.5, "S": 29.9}}, "ground_state": {"method": "r²SCAN+rVV10", "program": "our DFT code", "energy_above_hull_meV_per_atom": 0, "magnetic_order": "antiferromagnetic"}, "notes_on_the_results": {"notes": ["The remaining notes are on the crystal's structure and ground state.", "The ground state's band edges weren't searched for again with spin–orbit coupling, so its gap with that may be too wide."]}, "run_times": {"this_property": ["Our DFT code, r²SCAN+rVV10 single point with Bader charges (44 atoms, 40 k-points, spin-polarised): 3.8 min on 16 vCPUs (AMD EPYC)."]}}